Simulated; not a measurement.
{"series": "dissociative adsorption, as the cover of the other sites changes (reaction: Si₃H₈(g) → SiH(SiH₃)₂* + H*; crystal: Si; face: (001)-2×1; at neighbouring atoms of two dimers in one row (bare Si and bare Si))", "what_changes": "the cover of the other sites", "about": "These values are gathered from the members' own records, and the series may have further members that aren't given here. A pair of members is compared in the methods that have both. The methods disagree on it if two put it in opposite orders, each by more than any stated margin, and it's otherwise too close to tell if one is within that margin. Signs are counted likewise. A percentage is null where the mean size is within the margin. Agreement between methods doesn't show that they're right.", "quantities": [{"quantity": "the barrier from the lowest earlier minimum on the surface to the saddle, in eV", "methods_and_checks": ["Plane-wave PAW DFT on slabs in the DFT code, with no zero-point terms. A learned potential proposed the structures, r²SCAN+rVV10 converged them, and any other method is a single point on those. This sort of step missed our check against measurements. Against 3 measured activation energies of hydrides' and HCl's sticking on Si(001) and Ge(001), with zero-point terms added and the lowest of our mechanisms for each, r²SCAN+rVV10 was off by 0.33 eV on average (98% of their mean size), and too low in each. On the same structures the error was 0.26 eV (77%) in HSE06-D3(BJ), 0.21 eV (62%) in rev-vdW-DF2, 0.19 eV (57%) in RPBE. An apparent activation energy of sticking is only a rough measure of the saddle's energy from the gas. RPBE has no dispersion term, so can put a state that dispersion binds, as it does a large adsorbed molecule, far too high. The methods' agreement is therefore also counted without it."], "members": [{"member": "H", "note": "Its own record lists a doubt. Its saddle is very loose, or another motion's.", "r²SCAN+rVV10": 0.15, "HSE06-D3(BJ)": 0.25, "rev-vdW-DF2": 0.13, "RPBE": -0.06}, {"member": "none", "note": "Its own record lists a doubt.", "r²SCAN+rVV10": 0.42, "HSE06-D3(BJ)": 0.52, "rev-vdW-DF2": 0.39, "RPBE": 0.22}], "agreement": {"margin": 0.03, "all methods but RPBE": {"on_each_member's_sign": {"agree": 2, "disagree": 0}, "on_each_pair's_order": {"agree": 1, "disagree": 0}}, "all methods": {"on_each_member's_sign": {"agree": 1, "disagree": 1}, "on_each_pair's_order": {"agree": 1, "disagree": 0}}, "HSE06-D3(BJ) against r²SCAN+rVV10": {"on_each_member's_sign": {"agree": 2, "disagree": 0}, "on_each_pair's_order": {"agree": 1, "disagree": 0}, "mean_difference": 0.1, "mean_absolute_difference_as_percent_of_the_mean_size": 35.1, "mean_absolute_difference_in_changes_between_members_as_percent_of_their_mean_size": 0.0}, "rev-vdW-DF2 against r²SCAN+rVV10": {"on_each_member's_sign": {"agree": 2, "disagree": 0}, "on_each_pair's_order": {"agree": 1, "disagree": 0}, "mean_difference": -0.025, "mean_absolute_difference_as_percent_of_the_mean_size": 8.8, "mean_absolute_difference_in_changes_between_members_as_percent_of_their_mean_size": 3.7}, "RPBE against r²SCAN+rVV10": {"on_each_member's_sign": {"agree": 1, "disagree": 1}, "on_each_pair's_order": {"agree": 1, "disagree": 0}, "mean_difference": -0.205, "mean_absolute_difference_as_percent_of_the_mean_size": 71.9, "mean_absolute_difference_in_changes_between_members_as_percent_of_their_mean_size": 3.7}}}, {"quantity": "the largest rise on the whole way from the reactants to the products, any desorption included, in eV", "methods_and_checks": ["Plane-wave PAW DFT on slabs in the DFT code, with no zero-point terms. A learned potential proposed the structures, r²SCAN+rVV10 converged them, and any other method is a single point on those. This sort of step missed our check against measurements. Against 3 measured activation energies of hydrides' and HCl's sticking on Si(001) and Ge(001), with zero-point terms added and the lowest of our mechanisms for each, r²SCAN+rVV10 was off by 0.33 eV on average (98% of their mean size), and too low in each. On the same structures the error was 0.26 eV (77%) in HSE06-D3(BJ), 0.21 eV (62%) in rev-vdW-DF2, 0.19 eV (57%) in RPBE. An apparent activation energy of sticking is only a rough measure of the saddle's energy from the gas. RPBE has no dispersion term, so can put a state that dispersion binds, as it does a large adsorbed molecule, far too high. The methods' agreement is therefore also counted without it."], "members": [{"member": "H", "note": "Its own record lists a doubt. Its saddle is very loose, or another motion's.", "r²SCAN+rVV10": 0.15, "HSE06-D3(BJ)": 0.25, "rev-vdW-DF2": 0.13, "RPBE": 0.28}, {"member": "none", "note": "Its own record lists a doubt.", "r²SCAN+rVV10": 0.42, "HSE06-D3(BJ)": 0.52, "rev-vdW-DF2": 0.39, "RPBE": 0.37}], "agreement": {"margin": 0.03, "all methods but RPBE": {"on_each_member's_sign": {"agree": 2, "disagree": 0}, "on_each_pair's_order": {"agree": 1, "disagree": 0}}, "all methods": {"on_each_member's_sign": {"agree": 2, "disagree": 0}, "on_each_pair's_order": {"agree": 1, "disagree": 0}}, "HSE06-D3(BJ) against r²SCAN+rVV10": {"on_each_member's_sign": {"agree": 2, "disagree": 0}, "on_each_pair's_order": {"agree": 1, "disagree": 0}, "mean_difference": 0.1, "mean_absolute_difference_as_percent_of_the_mean_size": 35.1, "mean_absolute_difference_in_changes_between_members_as_percent_of_their_mean_size": 0.0}, "rev-vdW-DF2 against r²SCAN+rVV10": {"on_each_member's_sign": {"agree": 2, "disagree": 0}, "on_each_pair's_order": {"agree": 1, "disagree": 0}, "mean_difference": -0.025, "mean_absolute_difference_as_percent_of_the_mean_size": 8.8, "mean_absolute_difference_in_changes_between_members_as_percent_of_their_mean_size": 3.7}, "RPBE against r²SCAN+rVV10": {"on_each_member's_sign": {"agree": 2, "disagree": 0}, "on_each_pair's_order": {"agree": 1, "disagree": 0}, "mean_difference": 0.04, "mean_absolute_difference_as_percent_of_the_mean_size": 31.6, "mean_absolute_difference_in_changes_between_members_as_percent_of_their_mean_size": 66.7}}}, {"quantity": "the saddle's energy from the gas, in eV", "methods_and_checks": ["Plane-wave PAW DFT on slabs in the DFT code, with no zero-point terms. A learned potential proposed the structures, r²SCAN+rVV10 converged them, and any other method is a single point on those. This sort of step missed our check against measurements. Against 3 measured activation energies of hydrides' and HCl's sticking on Si(001) and Ge(001), with zero-point terms added and the lowest of our mechanisms for each, r²SCAN+rVV10 was off by 0.33 eV on average (98% of their mean size), and too low in each. On the same structures the error was 0.26 eV (77%) in HSE06-D3(BJ), 0.21 eV (62%) in rev-vdW-DF2, 0.19 eV (57%) in RPBE. An apparent activation energy of sticking is only a rough measure of the saddle's energy from the gas. RPBE has no dispersion term, so can put a state that dispersion binds, as it does a large adsorbed molecule, far too high. The methods' agreement is therefore also counted without it."], "members": [{"member": "H", "note": "Its own record lists a doubt. Its saddle is very loose, or another motion's.", "r²SCAN+rVV10": -0.42, "HSE06-D3(BJ)": -0.64, "rev-vdW-DF2": -0.64, "RPBE": 0.17}, {"member": "none", "note": "Its own record lists a doubt.", "r²SCAN+rVV10": -0.33, "HSE06-D3(BJ)": -0.49, "rev-vdW-DF2": -0.34, "RPBE": 0.37}], "agreement": {"margin": 0.03, "all methods but RPBE": {"on_each_member's_sign": {"agree": 2, "disagree": 0}, "on_each_pair's_order": {"agree": 1, "disagree": 0}}, "all methods": {"on_each_member's_sign": {"agree": 0, "disagree": 2}, "on_each_pair's_order": {"agree": 1, "disagree": 0}}, "HSE06-D3(BJ) against r²SCAN+rVV10": {"on_each_member's_sign": {"agree": 2, "disagree": 0}, "on_each_pair's_order": {"agree": 1, "disagree": 0}, "mean_difference": -0.19, "mean_absolute_difference_as_percent_of_the_mean_size": 50.7, "mean_absolute_difference_in_changes_between_members_as_percent_of_their_mean_size": 66.7}, "rev-vdW-DF2 against r²SCAN+rVV10": {"on_each_member's_sign": {"agree": 2, "disagree": 0}, "on_each_pair's_order": {"agree": 1, "disagree": 0}, "mean_difference": -0.115, "mean_absolute_difference_as_percent_of_the_mean_size": 30.7, "mean_absolute_difference_in_changes_between_members_as_percent_of_their_mean_size": 233.3}, "RPBE against r²SCAN+rVV10": {"on_each_member's_sign": {"agree": 0, "disagree": 2}, "on_each_pair's_order": {"agree": 1, "disagree": 0}, "mean_difference": 0.645, "mean_absolute_difference_as_percent_of_the_mean_size": 172.0, "mean_absolute_difference_in_changes_between_members_as_percent_of_their_mean_size": 122.2}}}, {"quantity": "the adsorption energy, in eV", "methods_and_checks": ["Plane-wave PAW DFT on slabs in the DFT code, with no zero-point terms. A learned potential proposed the structures, r²SCAN+rVV10 converged them, and any other method is a single point on those. This sort of step missed our check against measurements. Against 3 measured activation energies of hydrides' and HCl's sticking on Si(001) and Ge(001), with zero-point terms added and the lowest of our mechanisms for each, r²SCAN+rVV10 was off by 0.33 eV on average (98% of their mean size), and too low in each. On the same structures the error was 0.26 eV (77%) in HSE06-D3(BJ), 0.21 eV (62%) in rev-vdW-DF2, 0.19 eV (57%) in RPBE. An apparent activation energy of sticking is only a rough measure of the saddle's energy from the gas. RPBE has no dispersion term, so can put a state that dispersion binds, as it does a large adsorbed molecule, far too high. The methods' agreement is therefore also counted without it."], "members": [{"member": "H", "note": "Its own record lists a doubt.", "r²SCAN+rVV10": -0.57, "HSE06-D3(BJ)": -0.89, "rev-vdW-DF2": -0.77, "RPBE": 0.28}, {"member": "none", "note": "Its own record lists a doubt.", "r²SCAN+rVV10": -0.75, "HSE06-D3(BJ)": -1.01, "rev-vdW-DF2": -0.73, "RPBE": 0.14}], "agreement": {"margin": 0.03, "all methods but RPBE": {"on_each_member's_sign": {"agree": 2, "disagree": 0}, "on_each_pair's_order": {"agree": 0, "disagree": 1}}, "all methods": {"on_each_member's_sign": {"agree": 0, "disagree": 2}, "on_each_pair's_order": {"agree": 0, "disagree": 1}}, "HSE06-D3(BJ) against r²SCAN+rVV10": {"on_each_member's_sign": {"agree": 2, "disagree": 0}, "on_each_pair's_order": {"agree": 1, "disagree": 0}, "mean_difference": -0.29, "mean_absolute_difference_as_percent_of_the_mean_size": 43.9, "mean_absolute_difference_in_changes_between_members_as_percent_of_their_mean_size": 33.3}, "rev-vdW-DF2 against r²SCAN+rVV10": {"on_each_member's_sign": {"agree": 2, "disagree": 0}, "on_each_pair's_order": {"agree": 0, "disagree": 1}, "mean_difference": -0.09, "mean_absolute_difference_as_percent_of_the_mean_size": 16.7, "mean_absolute_difference_in_changes_between_members_as_percent_of_their_mean_size": 122.2}, "RPBE against r²SCAN+rVV10": {"on_each_member's_sign": {"agree": 0, "disagree": 2}, "on_each_pair's_order": {"agree": 1, "disagree": 0}, "mean_difference": 0.87, "mean_absolute_difference_as_percent_of_the_mean_size": 131.8, "mean_absolute_difference_in_changes_between_members_as_percent_of_their_mean_size": 22.2}}}, {"quantity": "the reaction energy, in eV", "methods_and_checks": ["Plane-wave PAW DFT on slabs in the DFT code, with no zero-point terms. A learned potential proposed the structures, r²SCAN+rVV10 converged them, and any other method is a single point on those. This sort of step missed our check against measurements. Against 3 measured activation energies of hydrides' and HCl's sticking on Si(001) and Ge(001), with zero-point terms added and the lowest of our mechanisms for each, r²SCAN+rVV10 was off by 0.33 eV on average (98% of their mean size), and too low in each. On the same structures the error was 0.26 eV (77%) in HSE06-D3(BJ), 0.21 eV (62%) in rev-vdW-DF2, 0.19 eV (57%) in RPBE. An apparent activation energy of sticking is only a rough measure of the saddle's energy from the gas. RPBE has no dispersion term, so can put a state that dispersion binds, as it does a large adsorbed molecule, far too high. The methods' agreement is therefore also counted without it."], "members": [{"member": "H", "note": "Its own record lists a doubt.", "r²SCAN+rVV10": -2.78, "HSE06-D3(BJ)": -3.04, "rev-vdW-DF2": -2.77, "RPBE": -1.94}, {"member": "none", "note": "Its own record lists a doubt. In RPBE another of its products lies lower.", "r²SCAN+rVV10": -2.71, "HSE06-D3(BJ)": -2.94, "rev-vdW-DF2": -2.31, "RPBE": -1.25}], "agreement": {"margin": 0.03, "all methods but RPBE": {"on_each_member's_sign": {"agree": 2, "disagree": 0}, "on_each_pair's_order": {"agree": 1, "disagree": 0}}, "all methods": {"on_each_member's_sign": {"agree": 2, "disagree": 0}, "on_each_pair's_order": {"agree": 1, "disagree": 0}}, "HSE06-D3(BJ) against r²SCAN+rVV10": {"on_each_member's_sign": {"agree": 2, "disagree": 0}, "on_each_pair's_order": {"agree": 1, "disagree": 0}, "mean_difference": -0.245, "mean_absolute_difference_as_percent_of_the_mean_size": 8.9, "mean_absolute_difference_in_changes_between_members_as_percent_of_their_mean_size": 42.9}, "rev-vdW-DF2 against r²SCAN+rVV10": {"on_each_member's_sign": {"agree": 2, "disagree": 0}, "on_each_pair's_order": {"agree": 1, "disagree": 0}, "mean_difference": 0.205, "mean_absolute_difference_as_percent_of_the_mean_size": 7.5, "mean_absolute_difference_in_changes_between_members_as_percent_of_their_mean_size": 557.1}, "RPBE against r²SCAN+rVV10": {"on_each_member's_sign": {"agree": 2, "disagree": 0}, "on_each_pair's_order": {"agree": 1, "disagree": 0}, "mean_difference": 1.15, "mean_absolute_difference_as_percent_of_the_mean_size": 41.9, "mean_absolute_difference_in_changes_between_members_as_percent_of_their_mean_size": 885.7}}}]}